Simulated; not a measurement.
{"series": "Ions by the loss of OiPr from Te(OiPr)X, in the gas", "what_changes": "the ligand X", "about": "These values are gathered from the members' own records, and the series may have further members that aren't given here. A pair of members is compared in the methods that have both. The methods disagree on it if two put it in opposite orders, each by more than any stated margin, and it's otherwise too close to tell if one is within that margin. Signs are counted likewise. A percentage is null where the mean size is within the margin. Agreement between methods doesn't show that they're right.", "quantities": [{"quantity": "the threshold at 0 K of dissociative attachment, with the electron on what is lost, in eV", "methods_and_checks": ["A threshold is the least energy that an electron has to bring for the parts at rest, with no barrier or resonance calculated, and a negative one means that the step gives out energy. Single points in PySCF, in a triple-zeta basis with diffuse functions (quadruple zeta for CCSD(T)), on ωB97X-D3(BJ) structures, with a shared spin–orbit shift and, unless the value is vertical, zero-point energy. A member may never have been made. Each ion has the lowest form that any start reached. Other isomers weren't searched for, and may lie lower. Thresholds of attachment aren't checked against measurements."], "members": [{"member": "e⁻ + TeCl(OiPr) → TeCl + OiPr⁻ (X = Cl)", "ωB97M-V": 0.52, "PBE0-D3(BJ)": 0.56, "r²SCAN-D4": 0.49, "B2GP-PLYP-D3(BJ)": 0.58, "CCSD(T)": 0.59}, {"member": "e⁻ + Te(OH)(OiPr) → Te(OH) + OiPr⁻ (X = OH, hydroxo)", "ωB97M-V": 0.67, "PBE0-D3(BJ)": 0.69, "r²SCAN-D4": 0.62, "B2GP-PLYP-D3(BJ)": 0.71, "CCSD(T)": 0.73}, {"member": "e⁻ + Te(OiPr)2 → Te(OiPr) + OiPr⁻ (X = OiPr, isopropoxo)", "ωB97M-V": 0.69, "PBE0-D3(BJ)": 0.69, "r²SCAN-D4": 0.61, "B2GP-PLYP-D3(BJ)": 0.71, "CCSD(T)": 0.76}], "agreement": {"margin": 0.05, "all methods": {"on_each_member's_sign": {"agree": 3, "disagree": 0}, "on_each_pair's_order": {"agree": 2, "disagree": 0, "too_close_to_tell": 1}}, "PBE0-D3(BJ) against ωB97M-V": {"on_each_member's_sign": {"agree": 3, "disagree": 0}, "on_each_pair's_order": {"agree": 2, "disagree": 0, "too_close_to_tell": 1}, "mean_difference": 0.02, "mean_absolute_difference_as_percent_of_the_mean_size": 3.2, "mean_absolute_difference_in_changes_between_members_as_percent_of_their_mean_size": 23.5}, "r²SCAN-D4 against ωB97M-V": {"on_each_member's_sign": {"agree": 3, "disagree": 0}, "on_each_pair's_order": {"agree": 2, "disagree": 0, "too_close_to_tell": 1}, "mean_difference": -0.0533, "mean_absolute_difference_as_percent_of_the_mean_size": 8.5, "mean_absolute_difference_in_changes_between_members_as_percent_of_their_mean_size": 29.4}, "B2GP-PLYP-D3(BJ) against ωB97M-V": {"on_each_member's_sign": {"agree": 3, "disagree": 0}, "on_each_pair's_order": {"agree": 2, "disagree": 0, "too_close_to_tell": 1}, "mean_difference": 0.04, "mean_absolute_difference_as_percent_of_the_mean_size": 6.4, "mean_absolute_difference_in_changes_between_members_as_percent_of_their_mean_size": 23.5}, "CCSD(T) against ωB97M-V": {"on_each_member's_sign": {"agree": 3, "disagree": 0}, "on_each_pair's_order": {"agree": 2, "disagree": 0, "too_close_to_tell": 1}, "mean_difference": 0.0667, "mean_absolute_difference_as_percent_of_the_mean_size": 10.6, "mean_absolute_difference_in_changes_between_members_as_percent_of_their_mean_size": 5.9}}}, {"quantity": "the threshold at 0 K of dissociative ionisation, in eV", "methods_and_checks": ["A threshold is the least energy that an electron has to bring for the parts at rest, with no barrier or resonance calculated, and a negative one means that the step gives out energy. Single points in PySCF, in a triple-zeta basis with diffuse functions (quadruple zeta for CCSD(T)), on ωB97X-D3(BJ) structures, with a shared spin–orbit shift and, unless the value is vertical, zero-point energy. A member may never have been made. Each ion has the lowest form that any start reached. Other isomers weren't searched for, and may lie lower. The check that follows covers only the members that are marked as within it. On 16 measured thresholds of dissociative ionisation (of halomethanes, three hydrides and three carbonyls), ωB97M-V is off by a mean of 0.25 eV (2.1%), which passes the limit of 3% that was set beforehand, as do its trends."], "members": [{"member": "e⁻ + TeCl(OiPr) → TeCl⁺ + OiPr + 2 e⁻ (X = Cl)", "ωB97M-V": 11.13, "PBE0-D3(BJ)": 11.02, "r²SCAN-D4": 10.95, "B2GP-PLYP-D3(BJ)": 11.17, "CCSD(T)": 11.26}, {"member": "e⁻ + Te(OH)(OiPr) → Te(OH)⁺ + OiPr + 2 e⁻ (X = OH, hydroxo)", "ωB97M-V": 11.01, "PBE0-D3(BJ)": 10.89, "r²SCAN-D4": 10.83, "B2GP-PLYP-D3(BJ)": 11.02, "CCSD(T)": 11.14}, {"member": "e⁻ + Te(OiPr)2 → Te(OiPr)⁺ + OiPr + 2 e⁻ (X = OiPr, isopropoxo)", "ωB97M-V": 10.49, "PBE0-D3(BJ)": 10.31, "r²SCAN-D4": 10.21, "B2GP-PLYP-D3(BJ)": 10.45, "CCSD(T)": 10.64}], "agreement": {"margin": 0.05, "all methods": {"on_each_member's_sign": {"agree": 3, "disagree": 0}, "on_each_pair's_order": {"agree": 3, "disagree": 0}}, "PBE0-D3(BJ) against ωB97M-V": {"on_each_member's_sign": {"agree": 3, "disagree": 0}, "on_each_pair's_order": {"agree": 3, "disagree": 0}, "mean_difference": -0.137, "mean_absolute_difference_as_percent_of_the_mean_size": 1.3, "mean_absolute_difference_in_changes_between_members_as_percent_of_their_mean_size": 10.9}, "r²SCAN-D4 against ωB97M-V": {"on_each_member's_sign": {"agree": 3, "disagree": 0}, "on_each_pair's_order": {"agree": 3, "disagree": 0}, "mean_difference": -0.213, "mean_absolute_difference_as_percent_of_the_mean_size": 2.0, "mean_absolute_difference_in_changes_between_members_as_percent_of_their_mean_size": 15.6}, "B2GP-PLYP-D3(BJ) against ωB97M-V": {"on_each_member's_sign": {"agree": 3, "disagree": 0}, "on_each_pair's_order": {"agree": 3, "disagree": 0}, "mean_difference": 0.00333, "mean_absolute_difference_as_percent_of_the_mean_size": 0.3, "mean_absolute_difference_in_changes_between_members_as_percent_of_their_mean_size": 12.5}, "CCSD(T) against ωB97M-V": {"on_each_member's_sign": {"agree": 3, "disagree": 0}, "on_each_pair's_order": {"agree": 3, "disagree": 0}, "mean_difference": 0.137, "mean_absolute_difference_as_percent_of_the_mean_size": 1.3, "mean_absolute_difference_in_changes_between_members_as_percent_of_their_mean_size": 3.1}}}, {"quantity": "the threshold at 0 K of dissociative attachment, with the electron on what remains, in eV", "methods_and_checks": ["A threshold is the least energy that an electron has to bring for the parts at rest, with no barrier or resonance calculated, and a negative one means that the step gives out energy. Single points in PySCF, in a triple-zeta basis with diffuse functions (quadruple zeta for CCSD(T)), on ωB97X-D3(BJ) structures, with a shared spin–orbit shift and, unless the value is vertical, zero-point energy. A member may never have been made. Each ion has the lowest form that any start reached. Other isomers weren't searched for, and may lie lower. Thresholds of attachment aren't checked against measurements."], "members": [{"member": "e⁻ + TeCl(OiPr) → TeCl⁻ + OiPr (X = Cl)", "ωB97M-V": -0.05, "PBE0-D3(BJ)": -0.07, "r²SCAN-D4": -0.08, "B2GP-PLYP-D3(BJ)": 0.09, "CCSD(T)": 0.09}, {"member": "e⁻ + Te(OH)(OiPr) → Te(OH)⁻ + OiPr (X = OH, hydroxo)", "ωB97M-V": 0.62, "PBE0-D3(BJ)": 0.57, "r²SCAN-D4": 0.56, "B2GP-PLYP-D3(BJ)": 0.75, "CCSD(T)": 0.75}, {"member": "e⁻ + Te(OiPr)2 → Te(OiPr)⁻ + OiPr (X = OiPr, isopropoxo)", "ωB97M-V": 0.54, "PBE0-D3(BJ)": 0.5, "r²SCAN-D4": 0.48, "B2GP-PLYP-D3(BJ)": 0.68, "CCSD(T)": 0.69}], "agreement": {"margin": 0.05, "all methods": {"on_each_member's_sign": {"agree": 2, "disagree": 1}, "on_each_pair's_order": {"agree": 3, "disagree": 0}}, "PBE0-D3(BJ) against ωB97M-V": {"on_each_member's_sign": {"agree": 2, "disagree": 0, "too_close_to_tell": 1}, "on_each_pair's_order": {"agree": 3, "disagree": 0}, "mean_difference": -0.0367, "mean_absolute_difference_as_percent_of_the_mean_size": 9.1, "mean_absolute_difference_in_changes_between_members_as_percent_of_their_mean_size": 4.5}, "r²SCAN-D4 against ωB97M-V": {"on_each_member's_sign": {"agree": 2, "disagree": 0, "too_close_to_tell": 1}, "on_each_pair's_order": {"agree": 3, "disagree": 0}, "mean_difference": -0.05, "mean_absolute_difference_as_percent_of_the_mean_size": 12.4, "mean_absolute_difference_in_changes_between_members_as_percent_of_their_mean_size": 4.5}, "B2GP-PLYP-D3(BJ) against ωB97M-V": {"on_each_member's_sign": {"agree": 2, "disagree": 0, "too_close_to_tell": 1}, "on_each_pair's_order": {"agree": 3, "disagree": 0}, "mean_difference": 0.137, "mean_absolute_difference_as_percent_of_the_mean_size": 33.9, "mean_absolute_difference_in_changes_between_members_as_percent_of_their_mean_size": 1.5}, "CCSD(T) against ωB97M-V": {"on_each_member's_sign": {"agree": 2, "disagree": 0, "too_close_to_tell": 1}, "on_each_pair's_order": {"agree": 3, "disagree": 0}, "mean_difference": 0.14, "mean_absolute_difference_as_percent_of_the_mean_size": 34.7, "mean_absolute_difference_in_changes_between_members_as_percent_of_their_mean_size": 3.0}}}]}